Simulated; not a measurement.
{"formula": "Sr2BiGaTe5", "space_group": "Cmc2_1", "property": "refractive index and optical absorption", "method": {"name": "r²SCAN+rVV10 by independent particles, moved to HSE06's gap, without excitons, local fields, phonons or spin–orbit coupling", "program": "dft", "known_error": "In our tests on 54 crystals with direct gaps over 1.2 eV, it missed the refractive index measured below the gap by 3% on average, while Abbe numbers were about a quarter too high, and absorption near the edge was often only half the measured."}, "notes": ["If p, d or f levels of Bi and Te form a band edge, spin–orbit coupling mixes them, which can brighten a weak or forbidden transition, though not one that parity forbids, and can shrink the spread between polarisations.", "The onsets share the error of HSE06's gap. In our tests on 56 compounds of Tl, Pb or Bi, HSE06 without spin–orbit coupling missed the measured gap by 0.5 eV on average, and was usually too wide.", "The remaining notes are on the crystal's structure and ground state.", "The ground state's two gaps alone don't show whether spin–orbit coupling has inverted the bands.", "Without spin–orbit coupling, the gap in r²SCAN+rVV10 of a compound of Pb, Bi or Po can be far wider than the real one, as it is in PbTe and Bi₂Te₃.", "With spin–orbit coupling a gap in r²SCAN+rVV10 is usually too narrow, unless the bands are inverted, so it needn't be nearer the real one than the gap without."], "caution": "Some of these results are doubtful; see the notes after them.", "values": {"refractive_index_at_long_wavelengths": 3.21, "electronic_permittivity": 10.3, "refractive_index_at_589_nm": 3.83, "refractive_index_at_589_nm_by_polarisation": {"along a": 4.09, "along b": 3.7, "along c": 3.71}, "birefringence_at_long_wavelengths": 0.151, "birefringence_at_589_nm": 0.391, "abbe_number": null, "onset_of_direct_absorption_at_1_per_μm_eV": 1.39, "onset_above_band_gap_eV": 0.23, "onset_of_direct_absorption_at_10_per_μm_eV": 2.38, "direct_absorption_at_589_nm_per_μm": 8.1, "efficiency_of_an_ideal_solar_cell_0.5_μm_thick_by_direct_absorption_percent": 25.9}, "structure": {"cell": {"a": 4.391, "b": 19.922, "c": 13.756}, "sites": [["Sr", "4a", 0, 0.1132, 0], ["Sr", "4a", 0, 0.1246, 0.3605], ["Bi", "4a", 0, 0.2079, 0.656], ["Ga", "4a", 0, 0.4403, 0.253], ["Te", "4a", 0, 0.0409, 0.6427], ["Te", "4a", 0, 0.2849, 1.0008], ["Te", "4a", 0, 0.3149, 0.3212], ["Te", "4a", 0, 0.3567, 0.6786], ["Te", "4a", 0, 0.4957, 0.9163]], "relaxed_in": "r²SCAN+rVV10", "starting_structure": "a calculated one from the Alexandria database"}, "ground_state": {"method": "r²SCAN+rVV10", "program": "dft", "energy_above_hull_meV_per_atom": 14, "magnetic_order": "none"}, "notes_on_the_results": {"notes": ["Every transition is moved up by 0.32 eV, which makes the least direct gap 1.28 eV, as in HSE06. The band gap in HSE06 is 1.16 eV, and without phonons nothing is absorbed between the two.", "The transition across r²SCAN+rVV10's least direct gap, at Γ, is weak: its Kane energy 2|p|²/m is 0.92 eV, as a mean over polarisations (0.00 along a, 2.7 along b and 0.00 along c). The first transition at that point whose mean Kane energy is 1 eV or more lies 0.09 eV higher.", "Some polarisation reaches 1 per μm at 1.34 eV, and at 1.43 eV all of them do, a spread of 0.09 eV. By axis, it is first reached at 1.43 eV along a, 1.34 eV along b and 1.38 eV along c.", "Up to 8 eV, the mean ε₂, smoothed by 0.1 eV, has a peak of 18 at 3.4 eV.", "Light of 589 nm lies above the direct gap, so the index there is the real part of a complex one, which we haven't tested and which can change fast with the wavelength. The mean index rises by 0.7060 from 656 to 486 nm, for an Abbe number of 4.0, which doesn't count, since the crystal absorbs at or near those wavelengths.", "Sunlight (AM1.5G) offers 42.1 mA/cm² above the band gap of 1.16 eV, of which a film 500 nm thick on a mirror, with no reflection at its front, absorbs 32.8 by direct transitions. With only the radiative loss of a perfect absorber with that gap, a film's efficiency would be 25.9%.", "Spin–orbit coupling, which is left out, narrows the least direct gap by 0.27 eV, and may move the onsets by as much. The absorption at 589 nm could then be much stronger."]}, "run_times": {"this_property": ["HSE06 single point with band energies (18 atoms, 24 k-points, bands at 5 k-points): 63 s on 32 vCPUs (AMD EPYC).", "r²SCAN+rVV10 single point with independent-particle optics (18 atoms, 81 k-points, 252 bands, k·p interpolation between the k-points): 2.0 min on 16 vCPUs (Intel Xeon).", "r²SCAN+rVV10 single point with independent-particle optics (18 atoms, 81 k-points, 1 k-point for the optics, 50 empty bands): 81 s on 16 vCPUs (Intel Xeon).", "Together these used 87 vCPU-minutes."]}}